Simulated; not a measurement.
{"formula": "AgAl(SO4)2", "space_group": "C2/m", "property": "band gap", "method": {"name": "HSE06, without phonons or spin–orbit coupling, but for the values that name the coupling", "program": "dft"}, "notes": ["HSE06's band edges were sought on its k-mesh, at points where the ground state's bands lie at or near their edges, and where its own levels pointed to a narrower gap. So a place that symmetry doesn't fix is usually taken from those bands, and is only rough.", "Coordinates of k are in the reciprocal axes of the conventional cell."], "structure": {"cell": {"a": 7.917, "b": 5.048, "c": 7.249, "beta": 88.93}, "sites": [["Ag", "2a", 0, 0, 0], ["Al", "2c", 0, 0, 0.5], ["S", "4i", 0.3564, 0, 0.29], ["O", "4i", 0.2275, 0, 0.4394], ["O", "4i", 0.2888, 0, 0.1065], ["O", "8j", 0.0347, 0.2613, 0.6851]], "relaxed_in": "r²SCAN", "starting_structure": "a calculated one, made by putting other elements into a structure from the Materials Project or the Crystallography Open Database and relaxing it with the learned potential PET-OMat"}, "values": {"band_gap_eV": 5.58, "gap_type": "indirect", "valence_top_at": "near k = (1, 0.3, 0.5)", "conduction_bottom_at": "Γ", "least_direct_gap_eV": 5.85, "least_direct_gap_at": "Γ", "band_gap_with_spin_orbit_eV": 5.52}, "ground_state": {"method": "r²SCAN", "program": "dft", "energy_above_hull_meV_per_atom": 5, "band_gap_eV": 4.11, "magnetic_order": "none"}, "notes_on_the_results": {"notes": ["The gap with spin–orbit coupling is HSE06's, less the 0.06 eV that the coupling takes from the gap in r²SCAN on this structure."], "on_the_method": {"known_error": "In our tests on crystals other than halides to which it gave 4 to 6 eV, HSE06 missed 14 measured band gaps by 0.4 eV on average, nearly always too narrow, and 28 edges of absorption by as much, either way."}}, "run_times": {"this_property": ["HSE06 single point with band energies (12 atoms, 48 k-points, bands at 4 k-points): 13 s on 16 vCPUs (AMD EPYC).", "r²SCAN+SOC single point with band energies (12 atoms, 60 k-points, with a search for the band edges over many further k-points): 32 s on 16 vCPUs (Intel Xeon).", "Together these used 12 vCPU-minutes.", "Of these, the runs added for a study of the band edges with spin–orbit coupling (methods run: r²SCAN+SOC) used 8.5 vCPU-minutes.", "A calculation may also rest on runs that weren't added for it."]}}